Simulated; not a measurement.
{"material": "amorphous SiO₂/largely crystalline HfO₂ with an oxide layer of 75% Gd and 25% Ba", "family": "dipole layers between amorphous silica and largely crystalline hafnia", "design": {"dopant": "Ba", "codopant": "Gd", "share": 75}, "added_cations_1e14_per_cm2": {"Ba": 1.81, "Gd": 5.44}, "method": "Learned potentials made this structure. NEP89 quenched the two films, and PET-MAD relaxed them, and then, with every mass set to 25 u, melted the middle of the stack at 5000 K, held it at 3200 K for 4.5 ps, cooled it to 1400 K in 9 ps and then to 100 K, and relaxed it. r²SCAN in VASP at 420 eV (PAW, Γ point, dipole correction) then relaxed it for up to 12 steps, towards 0.12 eV/Å. Atoms tagged 0 stayed where the potentials put them, and those tagged 2 moved as one body. A threshold shift is the vacuum step of a blank, which is the same stack with a layer of HfO₂, less this stack's. The learned potential is poor for open 4f shells, so it melted Y in place of Gd, and only the DFT relaxation tells the two apart. There Gd is trivalent, with its 4f electrons held in the core, so their levels are left out of the gap. Our DFT code has no PAW file of Eu, Gd or Yb with 4f in the core, so VASP calculated these cells. The undoped ones are our DFT code's.", "check_against_measurements": "This method missed its check: for six elements, differences between mean shifts were 0.32 V off, where 0.25 was allowed and predicting no change gives 0.44. That supports a large change's direction, and not its size. The other quantities are unchecked. No measured shift was compared for Ba. Measured with Gd alone, in other stacks: about −0.35 V from a cap of unknown dose, though +0.11 V without the gate's silicon overlayer (Caraveo-Frescas et al., Applied Physics Letters, 2012).", "limits": "There is no silicon channel, gate metal or fixed charge, and the layer was put at the interface by hand. The potentials have no explicit long-range electrostatics. PET-MAD's energies favour large dipoles more than r²SCAN's do, so it probably exaggerates differences between layers. The slab's free faces can set its gap. The melt's height is fixed by an assumed volume for each oxide, which the added thickness mostly repeats.", "note": "This is one small glass. Its step scatters from glass to glass by 0.6 to 1.2 V, depending on the layer, so only the mean of many is a prediction. A state's shares are of its weight inside VASP's PAW spheres, and another division would give other shares.", "zero_of_the_shifts": "The blank only adds HfO₂ to HfO₂, which should shift nothing, yet its vacuum step lies 0.26 ± 0.05 V from that of the stack with no layer, for an unknown cause. So the zero of these shifts is unsure by about that much, and those from the blank were mostly more negative than the measured ones.", "threshold_shift_of_all_cells_V": {"mean": -0.857, "standard_error": 0.074, "cells": 128, "mean_from_the_stack_with_no_layer": -0.592}, "r2SCAN": {"vacuum_step_hafnia_less_silica_eV": -1.335, "slab_gap_eV": 4.387, "highest_filled_state_shares": {"Si": 0.0, "O": 0.94, "Hf": 0.05, "Gd": 0.01, "Ba": 0.0}, "lowest_empty_state_shares": {"Si": 0.0, "O": 0.14, "Hf": 0.83, "Gd": 0.03, "Ba": 0.0}, "threshold_shift_V": -0.359, "largest_force_left_eV_per_angstrom": 0.269, "dopants": {"Ba": {"effective_coordination_number": 4.08, "oxygen_bond_angstrom": 2.726, "share_of_its_oxygens_on_Si": 0.9, "share_of_its_oxygens_on_Hf": 0.1}, "Gd": {"effective_coordination_number": 5.76, "oxygen_bond_angstrom": 2.326, "share_of_its_oxygens_on_Si": 0.44, "share_of_its_oxygens_on_Hf": 0.59}}, "Si_O_Si_bridges": 41, "oxygens_on_one_Si": 14, "O_O_bonds": 0}, "structure_from_the_learned_potentials": {"cell_angstrom": [10.5, 10.5, 29.0], "elements": "Si O O O O O Si O O O O O Si Si O Si O O O Si O O O Si O Si Si Si O O Si Si O Si Si Si O O O Si Si O Si O O Si O O O O O Si O Si O O O O Si O Si O Si O O O O O O O O O O O O O O O Hf Hf O O O O O Hf Hf Hf Hf O O O O O O O Hf O Hf Hf O Hf O Hf Hf O O O O O Hf O O O O O O Hf O O O Hf O O Hf Hf O Hf O O Hf O Hf Hf O Hf O O O O O O Hf Hf Gd Gd O Gd Ba O Gd Ba O O O O O O Gd Gd O O O", "tags": "1101111100111111100001001000011101100010000010000010101010100010111001111112221212212121112122112122222122211121121221121211111222122122111222111111111111111111111", "positions_angstrom": [[1.238, 6.189, 11.588], [1.742, 7.57, 12.328], [5.498, 1.942, 7.592], [5.841, 7.555, 11.704], [0.52, 2.667, 12.127], [3.735, 8.008, 9.877], [2.662, 6.928, 9.224], [3.478, 6.854, 14.348], [8.62, 5.064, 6.493], [3.021, 6.167, 7.799], [5.447, 1.641, 13.018], [8.936, 3.791, 10.787], [5.204, 8.462, 10.57], [9.708, 2.458, 11.243], [0.841, 7.075, 18.308], [8.684, 3.692, 15.246], [7.906, 5.888, 11.856], [2.45, 4.68, 5.59], [6.457, 4.384, 7.821], [3.416, 8.642, 6.054], [3.221, 0.674, 7.232], [8.273, 5.768, 9.098], [1.993, 8.897, 6.85], [6.089, 3.212, 6.77], [0.867, 7.204, 14.79], [8.752, 9.887, 7.115], [2.376, 6.126, 6.284], [6.188, 8.374, 7.604], [5.011, 3.895, 5.767], [3.727, 1.569, 9.673], [0.837, 3.662, 13.383], [5.644, 0.086, 12.759], [9.232, 0.253, 5.815], [8.828, 5.445, 10.62], [2.122, 7.704, 13.957], [0.744, 7.982, 7.376], [3.233, 3.182, 7.585], [9.786, 8.64, 7.287], [1.241, 7.718, 8.921], [7.53, 5.58, 7.608], [8.826, 3.444, 6.394], [0.48, 1.343, 7.433], [0.002, 1.269, 5.873], [3.533, 9.895, 5.023], [2.35, 5.876, 10.417], [3.462, 3.5, 5.986], [7.404, 2.807, 5.922], [4.726, 8.61, 6.987], [8.807, 0.345, 8.434], [3.287, 2.171, 5.079], [10.005, 3.827, 14.284], [3.953, 1.818, 8.134], [9.476, 0.471, 14.325], [2.821, 0.724, 5.626], [1.287, 5.064, 12.722], [9.991, 2.781, 5.466], [8.757, 1.366, 11.918], [9.069, 2.975, 7.936], [3.81, 9.95, 15.03], [6.768, 6.92, 7.186], [9.789, 1.638, 8.493], [0.836, 6.633, 6.446], [8.837, 0.052, 12.912], [7.237, 9.408, 6.941], [4.965, 9.947, 11.359], [10.423, 1.76, 9.947], [10.287, 6.151, 10.856], [3.229, 7.18, 5.372], [1.272, 0.677, 5.112], [3.843, 1.023, 15.431], [4.567, 4.132, 15.335], [6.134, 8.605, 9.221], [3.587, 6.899, 18.133], [0.697, 5.374, 20.139], [0.671, 1.875, 20.24], [9.962, 5.314, 23.928], [1.905, 5.32, 23.967], [7.473, 3.572, 22.159], [2.106, 1.664, 18.879], [0.757, 0.065, 23.548], [8.717, 5.351, 20.38], [9.999, 3.564, 21.97], [1.906, 8.814, 23.967], [8.65, 3.704, 18.478], [4.707, 5.326, 23.909], [10.123, 0.589, 16.247], [3.337, 8.819, 22.432], [10.094, 3.637, 19.881], [2.099, 5.366, 18.668], [1.208, 10.212, 19.132], [4.708, 1.825, 23.91], [6.031, 1.689, 19.562], [9.999, 7.066, 21.971], [4.748, 7.071, 21.95], [8.55, 6.909, 18.14], [9.125, 0.459, 18.032], [8.59, 5.322, 22.455], [3.627, 8.753, 20.312], [8.59, 1.822, 22.454], [0.757, 7.067, 23.549], [7.475, 7.074, 22.159], [5.998, 0.074, 23.542], [4.707, 8.823, 23.906], [9.954, 0.154, 19.895], [0.759, 3.566, 23.549], [2.219, 0.066, 22.149], [4.747, 3.569, 21.954], [3.573, 0.216, 18.319], [8.665, 1.795, 20.246], [3.59, 3.274, 18.248], [6.0, 3.573, 23.542], [8.79, 2.366, 16.222], [9.129, 8.814, 20.288], [7.147, 5.324, 23.972], [3.575, 1.819, 20.36], [2.222, 3.569, 22.152], [9.962, 8.822, 23.926], [7.369, 5.249, 17.83], [5.856, 8.763, 19.01], [1.909, 1.815, 23.967], [6.322, 3.381, 17.511], [6.0, 7.074, 23.539], [5.97, 5.336, 19.415], [8.596, 5.1, 16.084], [4.805, 7.085, 19.737], [4.127, 5.967, 16.013], [6.635, 0.582, 16.888], [3.338, 1.818, 22.435], [7.15, 1.825, 23.977], [7.471, 0.075, 22.16], [4.937, 3.474, 19.654], [7.147, 8.825, 23.973], [3.338, 5.321, 22.434], [4.821, 10.45, 19.768], [2.219, 7.069, 22.147], [8.589, 8.824, 22.453], [1.106, 3.562, 18.431], [3.524, 5.288, 20.226], [0.273, 9.253, 16.577], [4.746, 0.072, 21.953], [9.967, 1.816, 23.923], [9.998, 0.062, 21.968], [9.818, 6.929, 19.785], [7.642, 1.912, 18.244], [7.729, 7.836, 12.945], [5.87, 2.187, 15.514], [1.317, 1.41, 16.867], [2.66, 3.021, 16.072], [5.778, 4.185, 12.492], [4.111, 8.928, 16.276], [2.221, 8.87, 17.784], [2.28, 0.205, 10.958], [9.395, 9.155, 12.362], [2.5, 9.333, 14.205], [7.922, 8.097, 15.192], [2.044, 2.978, 14.103], [2.389, 5.184, 16.612], [5.09, 9.703, 14.03], [9.767, 7.284, 16.187], [6.395, 8.81, 16.742], [7.212, 10.126, 12.894], [7.328, 3.47, 14.374], [5.972, 6.46, 16.789]]}, "structure_after_r2SCAN": {"cell_angstrom": [10.5, 10.5, 29.0], "elements": "Si O O O O O Si O O O O O Si Si O Si O O O Si O O O Si O Si Si Si O O Si Si O Si Si Si O O O Si Si O Si O O Si O O O O O Si O Si O O O O Si O Si O Si O O O O O O O O O O O O O O O Hf Hf O O O O O Hf Hf Hf Hf O O O O O O O Hf O Hf Hf O Hf O Hf Hf O O O O O Hf O O O O O O Hf O O O Hf O O Hf Hf O Hf O O Hf O Hf Hf O Hf O O O O O O Hf Hf Gd Gd O Gd Ba O Gd Ba O O O O O O Gd Gd O O O", "tags": "1101111100111111100001001000011101100010000010000010101010100010111001111112221212212121112122112122222122211121121221121211111222122122111222111111111111111111111", "positions_angstrom": [[1.105, 6.02, 11.552], [1.514, 7.382, 12.343], [5.498, 1.942, 7.592], [5.596, 7.366, 11.6], [-0.01, 2.649, 12.209], [3.637, 7.888, 9.799], [2.558, 6.836, 9.224], [3.418, 6.566, 14.146], [8.62, 5.064, 6.493], [3.021, 6.167, 7.799], [5.122, 1.472, 12.829], [8.572, 3.659, 10.642], [5.051, 8.345, 10.471], [9.396, 2.371, 11.118], [0.343, 6.666, 17.972], [8.427, 3.438, 15.097], [7.769, 5.751, 11.805], [2.45, 4.68, 5.59], [6.457, 4.384, 7.821], [3.416, 8.642, 6.054], [3.221, 0.674, 7.232], [8.219, 5.789, 9.084], [1.993, 8.897, 6.85], [6.089, 3.212, 6.77], [0.977, 7.022, 14.997], [8.752, 9.887, 7.115], [2.376, 6.126, 6.284], [6.188, 8.374, 7.604], [5.011, 3.895, 5.767], [3.771, 1.694, 9.701], [0.612, 3.536, 13.378], [5.477, -0.071, 12.603], [9.232, 0.253, 5.815], [8.684, 5.32, 10.567], [2.058, 7.474, 13.906], [0.744, 7.982, 7.376], [3.233, 3.182, 7.585], [9.786, 8.64, 7.287], [1.148, 7.609, 8.912], [7.53, 5.58, 7.608], [8.826, 3.444, 6.394], [0.48, 1.343, 7.433], [0.002, 1.269, 5.873], [3.533, 9.895, 5.023], [2.252, 5.746, 10.408], [3.462, 3.5, 5.986], [7.404, 2.807, 5.922], [4.726, 8.61, 6.987], [8.807, 0.345, 8.434], [3.287, 2.171, 5.079], [9.984, 3.677, 14.54], [3.953, 1.818, 8.134], [9.39, 0.316, 13.97], [2.821, 0.724, 5.626], [1.087, 4.932, 12.742], [9.991, 2.781, 5.466], [8.516, 1.127, 11.56], [9.069, 2.975, 7.936], [3.763, 9.639, 14.914], [6.768, 6.92, 7.186], [9.789, 1.638, 8.493], [0.836, 6.633, 6.446], [8.664, -0.126, 12.606], [7.237, 9.408, 6.941], [4.841, 9.83, 11.212], [10.401, 1.849, 9.944], [10.186, 5.886, 10.798], [3.229, 7.18, 5.372], [1.272, 0.677, 5.112], [3.716, 0.725, 15.237], [4.382, 3.81, 15.115], [6.09, 8.54, 9.216], [3.092, 6.489, 17.796], [0.154, 4.967, 19.786], [0.151, 1.44, 19.908], [9.361, 4.892, 23.563], [1.304, 4.898, 23.603], [6.872, 3.149, 21.795], [1.601, 1.236, 18.553], [0.156, -0.358, 23.183], [8.117, 4.997, 19.898], [9.399, 3.141, 21.606], [1.306, 8.391, 23.603], [8.232, 3.206, 18.189], [4.106, 4.904, 23.544], [9.69, 0.271, 15.962], [2.737, 8.396, 22.068], [9.646, 3.203, 19.552], [1.608, 4.941, 18.32], [0.706, 9.79, 18.758], [4.108, 1.403, 23.546], [5.484, 1.226, 19.335], [9.398, 6.643, 21.607], [4.147, 6.648, 21.586], [8.051, 6.684, 17.85], [8.682, 0.141, 17.743], [7.989, 4.899, 22.091], [3.037, 8.33, 19.953], [7.989, 1.399, 22.09], [0.157, 6.644, 23.185], [6.874, 6.651, 21.795], [5.397, -0.348, 23.178], [4.106, 8.401, 23.542], [9.474, -0.27, 19.561], [0.158, 3.143, 23.185], [1.618, -0.356, 21.785], [4.146, 3.147, 21.59], [3.059, -0.176, 17.974], [8.124, 1.329, 19.962], [3.092, 2.865, 17.984], [5.399, 3.15, 23.178], [8.252, 2.0, 15.882], [8.609, 8.416, 19.951], [6.546, 4.901, 23.607], [3.016, 1.379, 20.026], [1.621, 3.147, 21.788], [9.362, 8.4, 23.562], [6.996, 4.864, 17.874], [5.375, 8.352, 18.894], [1.308, 1.393, 23.602], [5.844, 3.032, 17.476], [5.399, 6.651, 23.175], [5.436, 4.936, 19.274], [8.177, 4.74, 16.042], [4.265, 6.682, 19.437], [3.831, 5.591, 15.842], [6.265, 0.218, 16.675], [2.738, 1.396, 22.071], [6.549, 1.403, 23.613], [6.871, -0.347, 21.796], [4.451, 3.044, 19.351], [6.546, 8.402, 23.608], [2.737, 4.898, 22.07], [4.257, 10.021, 19.462], [1.618, 6.646, 21.783], [7.989, 8.402, 22.089], [0.626, 3.142, 18.126], [2.947, 4.899, 19.892], [-0.308, 8.929, 16.293], [4.145, -0.351, 21.589], [9.366, 1.393, 23.559], [9.397, -0.36, 21.604], [9.338, 6.569, 19.45], [7.109, 1.47, 18.078], [7.443, 7.696, 12.812], [5.756, 1.947, 15.221], [0.913, 1.027, 16.5], [2.456, 2.555, 15.781], [5.591, 4.215, 12.29], [4.029, 8.58, 16.111], [1.747, 8.478, 17.313], [2.457, 1.004, 11.585], [9.113, 8.931, 12.096], [2.403, 9.099, 14.136], [7.646, 7.742, 15.014], [1.92, 2.693, 13.699], [2.079, 4.713, 16.297], [4.976, 9.468, 13.831], [9.456, 6.817, 15.94], [6.257, 8.339, 16.727], [7.046, 10.08, 12.803], [7.25, 3.32, 13.981], [5.597, 6.042, 16.754]]}, "run_times": ["melt and quench of 2 cells with the learned potential PET-MAD, 64 runs (163 atoms): 2,073 to 5,103 s each on 4 vCPUs (AMD EPYC, Intel Xeon).", "r²SCAN relaxation in VASP, 128 runs (163 atoms): 1,079 to 4,768 s each on 16 vCPUs (AMD EPYC, Intel Xeon).", "HSE06 single point in VASP, 4 runs (163 atoms): 1,829 to 2,457 s each on 16 vCPUs (AMD EPYC, Intel Xeon)."]}